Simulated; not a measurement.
{"formula": "HfSnO4", "space_group": "I4_1/a", "property": "refractive index and optical absorption", "method": {"name": "r²SCAN by independent particles, moved to HSE06's gap, without excitons, local fields, phonons or spin–orbit coupling", "program": "dft", "known_error": "In our tests on 54 crystals with direct gaps over 1.2 eV, it missed the refractive index measured below the gap by 3% on average, while Abbe numbers were about a quarter too high, and absorption near the edge was often only half the measured."}, "notes": ["The remaining notes are on the crystal's structure and ground state.", "The gap in r²SCAN is typically 20 to 30% too narrow, by our tests."], "values": {"refractive_index_at_long_wavelengths": 2.06, "electronic_permittivity": 4.26, "refractive_index_at_589_nm": 2.1, "refractive_index_at_589_nm_by_polarisation": {"across c": 2.13, "along c": 2.05}, "birefringence_at_long_wavelengths": 0.07, "birefringence_at_589_nm": 0.075, "abbe_number": 40, "onset_of_direct_absorption_at_1_per_μm_eV": 4.93, "onset_above_band_gap_eV": 0.06, "onset_of_direct_absorption_at_10_per_μm_eV": 5.51, "direct_absorption_at_589_nm_per_μm": 0, "efficiency_of_an_ideal_solar_cell_0.5_μm_thick_by_direct_absorption_percent": 0.0}, "structure": {"origin_choice": 2, "cell": {"a": 5.071, "c": 10.563}, "sites": [["Hf", "4a", 0, 0.25, 0.125], ["Sn", "4b", 0, 0.25, 0.625], ["O", "16f", 0.2072, 0.02, 0.2832]], "relaxed_in": "r²SCAN", "starting_structure": "a calculated one from the Open Quantum Materials Database"}, "ground_state": {"method": "r²SCAN", "program": "dft", "energy_above_hull_meV_per_atom": 88, "magnetic_order": "none"}, "notes_on_the_results": {"notes": ["Every transition is moved up by 1.04 eV, which makes the least direct gap 4.87 eV, as in HSE06. That is also its band gap.", "The transition across r²SCAN's least direct gap, at Γ, is allowed: its Kane energy 2|p|²/m is 2.36 eV, as a mean over polarisations (0.00 across c and 7.1 along c). Another strong transition lies only 0.13 eV higher, and isn't counted.", "Some polarisation reaches 1 per μm at 4.88 eV, and at 5.01 eV all of them do, a spread of 0.13 eV. By axis, it is first reached at 5.01 eV across c and 4.88 eV along c.", "Up to 12 eV, the mean ε₂, smoothed by 0.1 eV, has peaks of 4.7 at 7.4 eV and 5.6 at 10.1 eV.", "The onsets share the error of HSE06's gap. In our tests on crystals other than halides to which it gave 4 to 6 eV, HSE06 missed 14 measured band gaps by 0.4 eV on average, nearly always too narrow, and 28 edges of absorption by as much, either way.", "The remaining notes are on the crystal's structure and ground state.", "Another structure of this formula, one from Alexandria in space group I4_1md, lies 38 meV per atom below the crystal."]}, "run_times": {"this_property": ["HSE06 single point (12 atoms, 4×4×4 k-mesh): 8 s on 16 vCPUs (AMD EPYC).", "r²SCAN single point with independent-particle optics (12 atoms, 128 k-points, 106 bands, k·p interpolation between the k-points): 46 s on 4 vCPUs (AMD EPYC).", "r²SCAN single point with independent-particle optics (12 atoms, 128 k-points, 1 k-point for the optics, 30 empty bands): 14 s on 4 vCPUs (AMD EPYC).", "Together these used 6.1 vCPU-minutes."]}}